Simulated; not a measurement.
{"formula": "CaY2MgAu4", "space_group": "R-3m", "property": "plasma frequency and Fermi velocity", "method": {"name": "r²SCAN", "program": "The DFT code and BoltzTraP2 26.3.1", "known_error": "In our tests on 28 metals, its plasma frequencies missed the measured ones by 13% in the median and were mostly too high, most of all in the magnets Fe and FeSn, at 1.7 and 2.6 times the measured."}, "notes": ["BoltzTraP2 interpolated the bands from 14928 irreducible k-points. The sums over the Fermi surface are at 300 K, without spin–orbit coupling. The plasma frequency is Drude's, unscreened. All electrons are taken to have one mean free path λ, which isn't calculated. Correlations that make electrons heavier are left out."], "structure": {"cell": {"a": 4.974, "c": 24.337}, "sites": [["Ca", "3a", 0, 0, 0], ["Y", "6c", 0, 0, 0.2466], ["Mg", "3b", 0, 0, 0.5], ["Au", "6c", 0, 0, 0.1252], ["Au", "6c", 0, 0, 0.3791]], "relaxed_in": "r²SCAN", "starting_structure": "a calculated one from the Alexandria database"}, "values": {"plasma_frequency_eV": 4.79, "rms_fermi_velocity_1e5_m_per_s": 6.1, "resistivity_times_mean_free_path_1e-16_ohm_m2": 14.2, "lowest_plasma_frequency_eV": 4.69, "highest_plasma_frequency_eV": 4.98, "resistivity_times_mean_free_path_along_best_axis_1e-16_ohm_m2": 13.6, "resistivity_times_mean_free_path_along_worst_axis_1e-16_ohm_m2": 14.5}, "ground_state": {"method": "r²SCAN", "program": "dft", "energy_above_hull_meV_per_atom": 29, "magnetic_order": "none"}, "notes_on_the_results": {"notes": ["The plasma frequency is 4.69 eV in the ab plane and 4.98 along c, with a root mean square of 4.79. On their own k-mesh, these sums have 0.51 states per eV and atom at the Fermi level.", "The resistivity times λ is 14.5 × 10⁻¹⁶ Ω m² in the ab plane and 13.6 along c, with a harmonic mean of 14.2."]}, "run_times": {"this_property": ["r²SCAN single point with band energies, 2 runs (8 atoms, 256 k-points): 13 s (bands at 58 k-points) and 19 s (bands at 132 k-points) on 4 vCPUs (AMD EPYC).", "r²SCAN single point with band energies, 27 runs (8 atoms, 256 k-points): from 10 s (bands at 320 k-points) to 32 s (bands at 1,358 k-points) on 16 vCPUs (AMD EPYC), summing to 9.6 min.", "BoltzTraP2, band interpolation and Boltzmann transport, 5 runs (8 atoms, 5 bands): from 8 s (58 irreducible k-points) to 45 s (2,480 irreducible k-points) on 4 vCPUs (AMD EPYC), summing to 85 s.", "BoltzTraP2, band interpolation and Boltzmann transport, 2 runs (8 atoms, 5 bands): 8.5 min (6,944 irreducible k-points) and 19 min (14,928 irreducible k-points) on 32 vCPUs.", "Together these used 17 vCPU-hours."]}}